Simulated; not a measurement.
{"formula": "BaSbAsO6", "space_group": "P312", "property": "lattice thermal conductivity", "of": {"temperature_K": 300}, "method": {"name": "the phonons' Boltzmann equation with three-phonon, four-phonon and isotope scattering, and wave-like tunnelling between branches, on forces from r²SCAN", "program": "The DFT code, phono3py 4.13 and FourPhonon 1.3, with our own scripts for the force constants", "known_error": "In our test of r²SCAN near 300 K on 44 crystals that are bonded in three dimensions, it lay typically 13% above single crystals' measured values and 50% above polycrystals', and one in ten was off by a factor of 2."}, "notes": ["Sb and As are ordered here on sites with like surroundings, over which a real sample may mix them at random. The conductivity is the ordered model's. Scattering by disorder is left out, so the disordered alloy's may be several times lower, above all where it mixes unlike masses.", "The conductivity is a mean over directions, for the perfect lattice as it is at 0 K, whether or not that survives to this temperature.", "The force constants were fitted to the forces in 158 randomly displaced supercells, with Born charges found by perturbation theory with r²SCAN.", "The strongest bonds set the cubic forces' share, which says little of a loosely held atom.", "The carriers' medians are weighted by the heat that each mode carries, and that of the free path needn't be the product of the other two. These medians follow whichever modes still carry the heat, so more scattering can raise them.", "The carriers' speed along a direction is only its part that way, and the figures that name no direction are of the mean.", "Branches are counted from the lowest at each wavevector.", "The phonons' mesh has 1,089 wavevectors, and a listed mode's share of the heat is that of all its equivalent wavevectors together. The modes nearest Γ also stand for the longer waves that the mesh misses, so their shares, and those of the lowest frequencies, depend on the mesh.", "Tunnelling between branches is in the conductivity, and is left out of the shares of the heat and of the medians.", "The grains' walls are taken to scatter every phonon. The values by axis within one grain include tunnelling.", "Wavevectors q are in the reciprocal axes of the conventional cell.", "The values leave out spin–orbit coupling.", "The remaining notes are on the crystal's structure and ground state.", "The gap in r²SCAN is typically 20 to 30% too narrow, by our tests."], "values": {"conductivity_W_per_m_K": 8.1, "conductivity_by_axis_W_per_m_K": {"a": 9.9, "b": 9.9, "c": 4.5}, "isotopically_pure_conductivity_W_per_m_K": 8.2, "conductivity_in_100_nm_grains_W_per_m_K": 5.7, "conductivity_by_axis_within_one_100_nm_grain_W_per_m_K": {"a": 7.1, "b": 7.1, "c": 2.9}, "frequency_below_which_heat_is_carried_in_100_nm_grains_cm-1": {"50%": 89, "90%": 280}, "percent_of_heat_by_the_lowest_three_branches_in_100_nm_grains": 56, "lattice_thermal_diffusivity_mm2_per_s": 3.9, "isochoric_heat_capacity_MJ_per_m3_K": 2.06, "heat_carriers": {"median_free_path_nm": 29, "median_speed_km_per_s": 2.8, "median_lifetime_ps": 11, "percent_of_heat_capacity_that_carries_half_the_heat": 2.8}, "heat_carriers_along_the_best_direction": {"median_speed_km_per_s": 2.3, "median_lifetime_ps": 11, "percent_of_heat_capacity_that_carries_half_the_heat": 1.8}, "heat_carriers_along_the_worst_direction": {"median_speed_km_per_s": 1.8, "median_lifetime_ps": 15, "percent_of_heat_capacity_that_carries_half_the_heat": 0.64}, "frequency_below_which_heat_is_carried_cm-1": {"50%": 71, "90%": 225}, "percent_of_heat_by_frequency_cm-1": {"0 to 50": 28, "50 to 100": 41, "100 to 150": 12, "150 to 200": 7, "200 to 250": 2, "250 to 300": 4, "300 to 350": 2, "over 350": 3}, "percent_of_heat_by_branch": {"1": 18, "2": 21, "3": 28, "4": 5, "5": 5, "6": 6, "7 to 27": 17}, "modes_that_carry_the_most_heat": [{"branch": 3, "at": "q = (1/11, 0, 0)", "equivalent_wavevectors": 6, "frequency_cm-1": 44, "speed_km_per_s": 6.2, "lifetime_ps": 53, "percent_of_heat": 8.0}, {"branch": 3, "at": "q = (1/11, 0, 1/9)", "equivalent_wavevectors": 12, "frequency_cm-1": 51, "speed_km_per_s": 5.6, "lifetime_ps": 17, "percent_of_heat": 3.7}, {"branch": 2, "at": "q = (1/11, 0, 1/9)", "equivalent_wavevectors": 12, "frequency_cm-1": 30, "speed_km_per_s": 3.1, "lifetime_ps": 53, "percent_of_heat": 3.5}, {"branch": 1, "at": "q = (1/11, 0, 1/9)", "equivalent_wavevectors": 12, "frequency_cm-1": 27, "speed_km_per_s": 3.5, "lifetime_ps": 28, "percent_of_heat": 2.4}, {"branch": 3, "at": "q = (0, 0, 1/9)", "equivalent_wavevectors": 2, "frequency_cm-1": 31, "speed_km_per_s": 4.8, "lifetime_ps": 76, "percent_of_heat": 2.3}, {"branch": 2, "at": "q = (2/11, −1/11, 1/9)", "equivalent_wavevectors": 6, "frequency_cm-1": 37, "speed_km_per_s": 2.8, "lifetime_ps": 55, "percent_of_heat": 1.2}, {"branch": 3, "at": "q = (1/11, 1/11, 0)", "equivalent_wavevectors": 6, "frequency_cm-1": 72, "speed_km_per_s": 4.8, "lifetime_ps": 17, "percent_of_heat": 1.1}, {"branch": 2, "at": "q = (1/11, 1/11, 0)", "equivalent_wavevectors": 6, "frequency_cm-1": 40, "speed_km_per_s": 3.3, "lifetime_ps": 36, "percent_of_heat": 1.1}], "heat_capacity_weighted_anharmonic_linewidth_percent_of_frequency": 1.0, "cubic_forces_at_classical_thermal_displacements_percent_of_harmonic": 12, "four_phonon_percent_of_heat_carrying_phonons_scattering": 5, "tunnelling_percent_of_conductivity": 2}, "structure": {"cell": {"a": 5.118, "c": 5.831}, "sites": [["Ba", "1a", 0, 0, 0], ["Sb", "1d", "1/3", "2/3", 0.5], ["As", "1f", "2/3", "1/3", 0.5], ["O", "6l", 0.3955, 0.0203, 0.3153]], "relaxed_in": "r²SCAN", "starting_structure": "a calculated one from the Alexandria database"}, "ground_state": {"method": "r²SCAN", "program": "dft", "energy_above_hull_meV_per_atom": 17, "magnetic_order": "none"}, "notes_on_the_results": {"notes": ["The conductivity would be 6% higher without four-phonon scattering, and 1% lower in the relaxation-time approximation.", "Our own correction for the longest sound waves, which phono3py's mesh samples poorly, gives 9% of the conductivity.", "By the fitted force constants, the lowest optical mode at Γ is 94 cm⁻¹, moving the atoms mostly perpendicular to c, with 68% of its kinetic energy on Ba, 13% on Sb and 11% on O; and the lowest mode of the waves that double the cell, at L, is 52 cm⁻¹, moving the atoms mostly perpendicular to c, with 57% of its kinetic energy on Ba, 17% on Sb and 17% on O. A mode can be low because its atoms are heavy, so these shares needn't show which atom is held most loosely.", "A separate calculation of its harmonic spectrum, by frozen waves, found no imaginary mode at its own wavevectors."]}, "run_times": {"this_property": ["Drawing of randomly displaced supercells: 1 s on 4 vCPUs (AMD EPYC).", "r²SCAN single point, 158 runs: from 8 s (27 atoms, 12 k-points) to 25 s (45 atoms, 2×2×2 k-mesh) on 4 vCPUs (AMD EPYC), summing to 37 min.", "r²SCAN single point, 4 runs (45 atoms, 12 k-points): 8 to 10 s each on 16 vCPUs (AMD EPYC), summing to 35 s.", "r²SCAN DFPT permittivity and Born charges with their ground state (9 atoms, 81 k-points, further k-points of its own for the field's response): 32 s on 4 vCPUs (AMD EPYC).", "phono3py and FourPhonon, phonon Boltzmann transport with three-phonon scattering and randomly sampled four-phonon processes, after a fit of force constants to given forces (9 atoms, 1,089 three-phonon q-points): 7.6 min on 16 vCPUs (AMD EPYC).", "Together these used 4.7 vCPU-hours."]}}